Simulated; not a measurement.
{"material": "amorphous SiO₂/largely crystalline HfO₂ with an oxide layer of 75% Li and 25% Y", "family": "dipole layers between amorphous silica and largely crystalline hafnia", "design": {"dopant": "Y", "codopant": "Li", "share": 75}, "added_cations_1e14_per_cm2": {"Li": 5.44, "Y": 1.81}, "method": "Learned potentials made this structure. NEP89 quenched the two films, and PET-MAD relaxed them, and then, with every mass set to 25 u, melted the middle of the stack at 5000 K, held it at 3200 K for 4.5 ps, cooled it to 1400 K in 9 ps and then to 100 K, and relaxed it. r²SCAN at 500 eV (PAW, Γ point, dipole correction) then relaxed it for up to 12 steps, towards 0.12 eV/Å. Atoms tagged 0 stayed where the potentials put them, and those tagged 2 moved as one body. The undoped stacks' and crystalline oxides' values were calculated beforehand in the DFT code, with the same PAW files. A threshold shift is the vacuum step of a blank, which is the same stack with a layer of HfO₂, less this stack's.", "check_against_measurements": "This method missed its check: for six elements, differences between mean shifts were 0.32 V off, where 0.25 was allowed and predicting no change gives 0.44. That supports a large change's direction, and not its size. The other quantities are unchecked. No measured shift was compared for Li. Measured with Y alone, in other stacks: −0.14 V for 0.1 nm of its oxide, and −0.22 V for 0.7 nm (Zheng et al., IEEE Transactions on Electron Devices, 2022).", "limits": "There is no silicon channel, gate metal or fixed charge, and the layer was put at the interface by hand. The potentials have no explicit long-range electrostatics. PET-MAD's energies favour large dipoles more than r²SCAN's do, so it probably exaggerates differences between layers. The slab's free faces can set its gap. The melt's height is fixed by an assumed volume for each oxide, which the added thickness mostly repeats.", "note": "This is one small glass. Its step scatters from glass to glass by 0.6 to 1.2 V, depending on the layer, so only the mean of many is a prediction. A state's shares are as the DFT code divides it among the atoms, and another division would give other shares.", "zero_of_the_shifts": "The blank only adds HfO₂ to HfO₂, which should shift nothing, yet its vacuum step lies 0.26 ± 0.05 V from that of the stack with no layer, for an unknown cause. So the zero of these shifts is unsure by about that much, and those from the blank were mostly more negative than the measured ones.", "threshold_shift_of_all_cells_V": {"mean": -0.751, "standard_error": 0.082, "cells": 127, "mean_from_the_stack_with_no_layer": -0.49}, "r2SCAN": {"vacuum_step_hafnia_less_silica_eV": -1.128, "slab_gap_eV": 3.951, "highest_filled_state_shares": {"Si": 0.01, "O": 0.95, "Hf": 0.03, "Li": 0.01, "Y": 0.01}, "lowest_empty_state_shares": {"Si": 0.0, "O": 0.4, "Hf": 0.6, "Li": 0.0, "Y": 0.0}, "threshold_shift_V": -0.291, "largest_force_left_eV_per_angstrom": 0.395, "dopants": {"Li": {"effective_coordination_number": 2.87, "oxygen_bond_angstrom": 1.916, "share_of_its_oxygens_on_Si": 0.69, "share_of_its_oxygens_on_Hf": 0.38}, "Y": {"effective_coordination_number": 4.82, "oxygen_bond_angstrom": 2.251, "share_of_its_oxygens_on_Si": 0.62, "share_of_its_oxygens_on_Hf": 0.62}}, "Si_O_Si_bridges": 42, "oxygens_on_one_Si": 14, "O_O_bonds": 0}, "structure_from_the_learned_potentials": {"cell_angstrom": [10.5, 10.5, 28.0], "elements": "Si O O Si Si Si Si O O Si Si O Si O O O O O O Si O O Si O O O O Si O Si O Si O O O O O O Si O O O Si O Si O Si Si O Si O Si Si O O Si O O O O O O O Si O Si O O O O O O O O O Hf Hf Hf O O O Hf O Hf O Hf O Hf Hf Hf O O O Hf O O Hf Hf O O Hf Hf O O O Hf O O Hf O O Hf O O O O O Hf Hf O O Hf O O Hf O O Hf Hf O O O O O O O O O O O Hf O O O Li O Li O Li O Li Y Y O Li Li O O", "tags": "00011000001101010111011001100101111101110100111110001101111001001010101012121222221222212211211211212121112211121121212211221222211121121121112211111111111111", "positions_angstrom": [[0.76, 0.581, 5.937], [4.452, 4.374, 8.103], [8.65, 3.185, 6.826], [4.394, 4.462, 13.033], [0.536, 3.603, 9.608], [4.683, 7.5, 6.636], [5.706, 1.906, 6.029], [0.191, 9.733, 6.644], [2.17, 0.05, 5.284], [8.631, 1.666, 6.237], [8.005, 8.692, 12.235], [5.076, 6.829, 10.324], [9.533, 9.768, 7.786], [4.057, 0.964, 14.332], [4.379, 6.017, 6.023], [0.941, 4.56, 10.856], [1.183, 1.844, 6.862], [7.38, 9.248, 10.85], [8.062, 3.051, 11.996], [3.433, 10.202, 11.096], [5.341, 3.475, 5.765], [5.878, 10.232, 9.271], [6.695, 6.422, 13.315], [3.704, 10.429, 7.539], [3.813, 7.754, 7.992], [6.421, 4.364, 10.105], [1.33, 6.867, 12.212], [9.352, 4.511, 7.43], [2.787, 3.875, 6.126], [3.004, 3.535, 15.645], [4.206, 8.718, 5.646], [8.674, 6.935, 15.641], [10.298, 10.01, 9.201], [7.18, 5.852, 11.839], [2.118, 10.399, 12.008], [4.691, 9.942, 12.064], [7.197, 1.58, 5.486], [6.137, 1.989, 10.216], [6.467, 5.949, 10.362], [6.621, 7.987, 12.891], [8.646, 0.603, 7.479], [7.384, 6.726, 9.316], [1.56, 3.396, 7.073], [2.054, 3.38, 8.619], [3.695, 7.413, 9.564], [3.328, 4.984, 11.907], [2.005, 5.762, 11.33], [6.619, 3.122, 11.279], [3.277, 8.748, 10.309], [7.62, 7.162, 7.785], [9.89, 1.242, 5.244], [4.726, 0.668, 8.569], [6.869, 0.39, 10.49], [5.27, 5.723, 13.635], [8.622, 8.436, 7.782], [9.875, 0.704, 10.236], [9.192, 7.642, 11.968], [3.679, 0.845, 9.882], [7.861, 6.192, 14.422], [9.582, 4.357, 9.026], [0.354, 4.46, 6.794], [8.32, 0.975, 9.98], [4.675, 0.869, 5.31], [4.265, 4.461, 6.478], [8.612, 9.678, 13.349], [3.661, 10.243, 5.914], [2.589, 6.247, 9.848], [8.454, 5.859, 7.201], [2.425, 1.933, 18.613], [5.608, 1.663, 7.646], [0.188, 2.092, 9.919], [6.298, 7.531, 6.898], [4.221, 3.442, 16.698], [6.495, 1.64, 22.754], [6.813, 0.733, 12.138], [5.057, 1.639, 21.228], [5.694, 0.135, 13.862], [10.312, 5.134, 21.224], [6.169, 10.388, 20.941], [8.94, 5.133, 22.692], [3.643, 6.894, 20.749], [10.307, 1.638, 21.225], [9.844, 8.53, 18.851], [5.054, 8.64, 21.234], [3.641, 10.392, 20.746], [7.642, 10.387, 22.326], [8.901, 3.378, 20.741], [3.55, 6.751, 18.538], [7.645, 6.886, 22.326], [7.645, 3.383, 22.324], [2.042, 2.216, 15.853], [1.93, 10.151, 17.565], [3.684, 8.644, 22.706], [0.862, 5.257, 17.347], [7.623, 4.924, 18.541], [8.895, 6.888, 20.742], [3.647, 0.101, 18.603], [8.719, 10.322, 18.638], [1.243, 8.639, 22.753], [10.108, 5.29, 19.106], [2.392, 6.888, 22.331], [8.785, 3.309, 18.621], [6.178, 3.387, 20.933], [10.337, 3.35, 17.285], [4.35, 8.649, 19.048], [0.884, 1.541, 17.441], [0.928, 3.386, 20.933], [6.5, 5.134, 22.754], [8.64, 1.328, 13.127], [4.929, 1.731, 19.119], [4.641, 7.049, 16.99], [2.394, 3.386, 22.327], [2.008, 4.788, 15.835], [7.171, 9.17, 18.484], [0.921, 6.888, 20.94], [1.651, 7.224, 17.449], [0.919, 10.389, 20.94], [8.582, 6.648, 18.591], [2.39, 10.39, 22.33], [8.936, 8.638, 22.697], [3.528, 3.662, 14.113], [5.812, 8.65, 16.995], [3.685, 1.639, 22.702], [3.65, 3.385, 20.745], [3.865, 3.471, 18.666], [6.17, 6.889, 20.943], [1.248, 5.136, 22.753], [10.306, 8.639, 21.226], [5.061, 5.136, 21.23], [7.623, 7.423, 16.783], [10.187, 1.494, 14.336], [10.127, 1.549, 19.144], [8.891, 10.389, 20.739], [9.528, 6.012, 16.715], [4.83, 5.206, 19.147], [6.496, 8.638, 22.756], [2.384, 4.929, 18.596], [9.927, 0.004, 16.94], [1.243, 1.642, 22.755], [7.817, 1.677, 17.969], [0.706, 8.849, 16.564], [10.093, 0.343, 11.771], [3.689, 5.137, 22.698], [8.935, 1.633, 22.699], [3.437, 4.346, 9.511], [1.416, 9.458, 14.821], [9.327, 5.848, 11.638], [5.975, 9.139, 15.13], [8.775, 1.108, 15.776], [9.832, 7.951, 15.16], [5.999, 1.519, 17.326], [1.959, 0.924, 14.002], [0.339, 8.79, 12.9], [4.915, 10.471, 17.163], [5.594, 8.562, 11.283], [5.879, 3.292, 8.677], [7.279, 1.274, 14.61], [5.42, 3.442, 12.339]]}, "structure_after_r2SCAN": {"cell_angstrom": [10.5, 10.5, 28.0], "elements": "Si O O Si Si Si Si O O Si Si O Si O O O O O O Si O O Si O O O O Si O Si O Si O O O O O O Si O O O Si O Si O Si Si O Si O Si Si O O Si O O O O O O O Si O Si O O O O O O O O O Hf Hf Hf O O O Hf O Hf O Hf O Hf Hf Hf O O O Hf O O Hf Hf O O Hf Hf O O O Hf O O Hf O O Hf O O O O O Hf Hf O O Hf O O Hf O O Hf Hf O O O O O O O O O O O Hf O O O Li O Li O Li O Li Y Y O Li Li O O", "tags": "00011000001101010111011001100101111101110100111110001101111001001010101012121222221222212211211211212121112211121121212211221222211121121121112211111111111111", "positions_angstrom": [[0.76, 0.581, 5.937], [4.452, 4.374, 8.103], [8.65, 3.185, 6.826], [4.263, 4.619, 12.97], [0.534, 3.611, 9.598], [4.683, 7.5, 6.636], [5.706, 1.906, 6.029], [0.191, 9.733, 6.644], [2.17, 0.05, 5.284], [8.631, 1.666, 6.237], [7.804, 9.062, 12.47], [5.042, 6.986, 10.35], [9.533, 9.768, 7.786], [3.758, 1.408, 14.141], [4.379, 6.017, 6.023], [0.966, 4.574, 10.822], [1.183, 1.844, 6.862], [7.271, 9.567, 11.029], [7.945, 3.346, 11.977], [3.383, 10.365, 11.071], [5.341, 3.475, 5.765], [5.872, 10.274, 9.295], [6.563, 6.65, 13.298], [3.704, 10.429, 7.539], [3.813, 7.754, 7.992], [6.168, 4.496, 10.271], [1.137, 6.925, 12.102], [9.352, 4.511, 7.43], [2.787, 3.875, 6.126], [2.64, 4.043, 15.57], [4.206, 8.718, 5.646], [8.265, 7.461, 15.703], [10.224, 10.043, 9.252], [7.186, 6.134, 11.861], [2.039, 10.562, 11.941], [4.634, 10.22, 12.066], [7.197, 1.58, 5.486], [6.099, 2.158, 10.022], [6.406, 6.054, 10.419], [6.428, 8.217, 12.957], [8.646, 0.603, 7.479], [7.343, 6.738, 9.31], [1.56, 3.396, 7.073], [2.054, 3.38, 8.619], [3.67, 7.522, 9.575], [3.297, 5.148, 11.765], [1.921, 5.856, 11.236], [6.46, 3.094, 11.349], [3.294, 8.876, 10.333], [7.62, 7.162, 7.785], [9.89, 1.242, 5.244], [4.726, 0.668, 8.569], [6.814, 0.607, 10.438], [5.176, 5.857, 13.529], [8.622, 8.436, 7.782], [9.828, 0.76, 10.293], [9.064, 8.078, 12.301], [3.657, 0.947, 9.836], [7.618, 6.525, 14.526], [9.582, 4.357, 9.026], [0.354, 4.46, 6.794], [8.303, 1.135, 9.987], [4.675, 0.869, 5.31], [4.265, 4.461, 6.478], [8.047, 10.214, 13.527], [3.661, 10.243, 5.914], [2.488, 6.427, 9.797], [8.454, 5.859, 7.201], [2.015, 2.577, 18.537], [5.608, 1.663, 7.646], [0.22, 2.105, 10.003], [6.298, 7.531, 6.898], [3.823, 4.036, 16.662], [6.051, 2.291, 22.715], [6.608, 1.282, 12.015], [4.613, 2.29, 21.189], [5.465, 0.675, 13.803], [9.869, 5.785, 21.185], [5.726, 11.038, 20.902], [8.496, 5.784, 22.653], [3.2, 7.545, 20.71], [9.863, 2.289, 21.186], [9.388, 9.172, 18.84], [4.611, 9.291, 21.195], [3.198, 11.043, 20.707], [7.199, 11.038, 22.287], [8.458, 4.029, 20.702], [3.126, 7.396, 18.488], [7.201, 7.537, 22.287], [7.202, 4.034, 22.285], [1.738, 2.686, 15.764], [1.516, 10.752, 17.537], [3.24, 9.295, 22.667], [0.498, 5.84, 17.252], [7.219, 5.544, 18.598], [8.451, 7.539, 20.702], [3.22, 0.735, 18.551], [8.371, 10.981, 18.573], [0.799, 9.29, 22.714], [9.736, 5.883, 19.069], [1.949, 7.539, 22.292], [8.43, 3.966, 18.575], [5.734, 4.038, 20.894], [9.972, 3.955, 17.202], [3.963, 9.288, 19.013], [0.502, 2.157, 17.339], [0.485, 4.037, 20.894], [6.057, 5.785, 22.715], [8.47, 1.723, 13.189], [4.513, 2.355, 19.077], [4.179, 7.707, 16.928], [1.95, 4.037, 22.288], [1.616, 5.284, 15.738], [6.732, 10.051, 18.294], [0.478, 7.539, 20.901], [1.222, 7.824, 17.37], [0.476, 11.04, 20.901], [8.204, 7.228, 18.585], [1.946, 11.04, 22.291], [8.492, 9.289, 22.657], [3.219, 4.088, 14.057], [5.387, 9.296, 16.934], [3.242, 2.29, 22.663], [3.207, 4.036, 20.706], [3.46, 4.106, 18.618], [5.726, 7.54, 20.903], [0.805, 5.787, 22.714], [9.863, 9.29, 21.187], [4.618, 5.787, 21.19], [7.184, 7.975, 16.813], [10.037, 2.078, 14.26], [9.72, 2.201, 19.096], [8.448, 11.04, 20.7], [9.113, 6.539, 16.758], [4.396, 5.861, 19.1], [6.052, 9.288, 22.717], [1.974, 5.546, 18.524], [9.558, 0.643, 16.86], [0.799, 2.293, 22.716], [7.478, 2.377, 17.782], [0.317, 9.457, 16.478], [9.962, 0.41, 11.861], [3.245, 5.788, 22.659], [8.492, 2.284, 22.66], [3.517, 4.314, 9.568], [1.112, 9.908, 14.717], [9.261, 6.293, 11.877], [5.632, 9.707, 15.082], [8.173, 2.014, 15.953], [9.403, 8.511, 15.264], [5.616, 2.043, 17.465], [1.668, 1.386, 13.868], [0.468, 8.996, 12.763], [4.427, 11.094, 17.069], [5.503, 8.782, 11.286], [5.921, 3.409, 8.671], [7.002, 1.916, 14.536], [5.198, 3.454, 12.387]]}, "run_times": ["melt and quench of 2 cells with the learned potential PET-MAD, 64 runs (158 atoms): 1,985 to 5,179 s each on 4 vCPUs (AMD EPYC, Intel Xeon).", "r²SCAN relaxation, 127 runs (158 atoms): 90 to 595 s each on 16 vCPUs (AMD EPYC, Intel Xeon).", "HSE06 single point, 4 runs (158 atoms): 403 to 1,016 s each on 16 vCPUs (AMD EPYC, Intel Xeon)."]}